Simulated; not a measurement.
{"property": "hyperfine couplings of a paramagnetic defect, as ESR and ENDOR would see them", "host": "crystalline InGaZnO₄, with Ga and Zn ordered in rows", "formula": "InGaZnO4", "defect": "Hf on a site of In next to an interstitial O", "symbol": "Hf_In–O_i", "charge": 0, "spin_S": "1/2", "lies_on": "site 2 of In's 2 kinds (6 O at a mean 2.19 Å in the crystal)", "method": "Every coupling is calculated by DFT, and not measured, in the plane-wave PAW program VASP 6.6.1 (a patched build), with the tensors as in Szász, Hornos, Marsman and Gali (Phys. Rev. B 88, 075202). Each is under its method's name: the screened hybrid HSE06; DD-PBE0, an unscreened hybrid with a share of 1/ε∞ = 0.247 of exact exchange (with ε∞ from r²SCAN in our DFT code); the meta-GGA r²SCAN; or the GGA PBEsol. With less exact exchange a trapped carrier tends to spread further. The cell has 168 sites, on r²SCAN's lattice from our DFT code, with the Γ point alone, a cutoff of 405 eV and the PAW files Ga_d_GW, Hf_sv, In_d, O and Zn_GW. The starting structure and the spin came from an earlier search over sites, shapes and spins, in r²SCAN and HSE06 in our DFT code. HSE06 relaxed it at that spin, aiming at forces under 0.05 eV/Å. Each method was then made self-consistent at that one structure and spin, from HSE06's orbitals. The contact term includes VASP's perturbative term for the core's polarisation at O, which VASP finds with a GGA's potential in every method. It leaves out the frozen core's polarisation at Ga, Hf, In and Zn. No quadrupole coupling is given for Hf, as the field gradient there depends too much on the PAW file or on spin–orbit coupling. The calculation is scalar-relativistic, with no spin–orbit coupling, and so has no g shift and no orbital term. It has no vibrations either. Nuclear spins, moments and abundances are from EasySpin's table, after Stone (IAEA INDC(NDS)-0658 and 0650). For Zn the quadrupole moment is from Stone's later table (INDC(NDS)-0833).", "lab_check": "For nuclei other than transition-metal guests' own, the method passed its check against 73 measured couplings of 45 centres: HSE06's median error in a coupling's size was 7%, with 65 within 30%. DD-PBE0's was 7%, r²SCAN's 10% and PBEsol's 19%. HSE06's median error in 16 measured quadrupole couplings' sizes was 8%, and 58 of 71 centres had the point group of their source's model. Signs weren't checked, and many of the measured values were read from abstracts or from others' tables. Another 8 measured centres have no finished calculation.", "known_error": "In tests in HSE06 on a few centres, the largest coupling of the atom with the most spin changed by up to 7% in a cell twice as large (5 centres, in SiC, AlN, Si₃N₄ and HfO₂), by up to 3% with a higher cutoff and finer grids (9 centres), and by under 1% when relaxed further (10). In the first two of those tests, weaker couplings changed by up to 11% and 6%. All of those were at the Γ point. For five more centres in smaller cells of InGaZnO₄, In₂O₃ and ZnO, three of them at a mean-value point, the higher cutoff and finer grids changed none by over 4%. In narrower gaps the spin reaches further, and the errors are larger: for Se⁺ in Si, in PBEsol, 512 sites on a mesh changed the nearest Si's coupling by about 20%, and a weaker one by over a factor of two. Each PAW file was tested on a few small radicals or free ions, against all-electron X2C in PySCF in the same functional, with the coupling's operator by our own code. Each isotope below has VASP's error in a for the worst test with s-like spin, and for the worst with pure p or d spin, whose a comes from polarisation alone, where there was such a test. Those errors are percentages of the all-electron HSE06 value, and a positive one lies on the side away from zero. With p or d spin, much of r²SCAN's and PBEsol's difference from HSE06 in a is this error in the core's treatment, so b and the atoms' spins compare the functionals more fairly. The field gradients weren't tested in that way. Quadrupole couplings of B, Zn, Ga, Ge and In may be somewhat off. Searching 61 defects again, with three times the random moves, found a lower state at 7 of their 183 stable charges (4%).", "definitions": "Couplings are for H = S·A·I, with the state's whole spin S, and include the sign of the isotope's magnetic moment. The isotropic part a is the contact term. The axial part b is half of the dipolar principal value of largest size, so an axial tensor has a + 2b along its axis and a − b across it. At g = 2, 28.0 MHz splits a line by 1 mT. Vzz is the electric field gradient's principal value of largest size, and η is |Vxx − Vyy|/|Vzz|. In the methods other than HSE06, b and Vzz are from the principal values whose axes lie nearest to HSE06's. An atom's spin is the net spin, in electrons, of all the space that is nearer to it than to any other atom, so a vacancy's is shared among its neighbours. The parts by angular momentum are those within its PAW sphere, which misses much of a diffuse orbital and can take in some of a neighbour's. Places are in Å from the defect's middle. They and the axes are in the Cartesian frame of the primitive cell below. A small v is a vacancy.", "notes": ["In the search this charge was never the lowest, at any Fermi level in the gap, so it would be seen only out of equilibrium, as after light or irradiation."], "structure_in_HSE06": {"in_words": "One O lies between the sites, with 4 O at 2.02 to 2.61 Å, 1 Zn at 2.07 Å, 1 Hf at 2.08 Å and 1 In at 2.08 Å. One O lies between the sites, with 4 O at 2.02 to 2.62 Å, 1 Hf at 2.08 Å, 1 In at 2.08 Å and 1 Zn at 2.08 Å. One Hf lies on a 6-fold site of In, with 7 O at 2.08 to 2.19 Å. A 4-fold site of O is empty, 1.12 Å from the O, 1.12 Å from the O and 2.00 Å from the Hf. A host's atom between the sites, with an empty site beside it, has sometimes just swung aside, with its bonds whole.", "atoms_as_element_x_y_z_spin": ["O 0.28 -1.00 -0.36 0.49", "O -0.73 0.75 -0.35 0.49", "Hf 1.01 0.58 0.77 -0.02", "Zn -0.58 -0.34 -2.12 0.00", "In -2.32 0.70 0.99 0.00", "In -0.55 -2.36 0.98 0.00", "O 2.78 -0.25 -0.16 0.00", "O 1.17 2.53 -0.16 0.00", "O 2.62 1.51 1.91 0.00", "O -0.47 1.53 2.07 0.00", "O 1.10 -1.17 2.08 0.00", "O -2.30 2.68 -0.01 0.03", "O 1.17 -3.33 -0.01 0.03", "O -2.17 -1.26 1.84 0.00", "O -2.34 0.57 -2.50 0.00", "O -0.67 -2.32 -2.51 0.00", "O 1.19 0.70 -2.36 0.00", "Zn 1.03 -3.17 -1.97 0.00", "Zn -2.22 2.48 -1.98 0.00", "In -0.57 3.48 0.94 0.00"]}, "spin_on_all_atoms_by_element": {"HSE06": {"Ga": 0.0, "Hf": -0.02, "In": -0.01, "O": 1.03, "Zn": -0.01}, "DD-PBE0": {"Ga": 0.0, "Hf": -0.02, "In": -0.01, "O": 1.03, "Zn": -0.01}, "r²SCAN": {"Ga": 0.0, "Hf": -0.02, "In": -0.01, "O": 1.02, "Zn": 0.0}, "PBEsol": {"Ga": 0.0, "Hf": -0.01, "In": 0.0, "O": 1.01, "Zn": 0.01}}, "isotopes": {"¹⁷O": {"I": "5/2", "γ/2π_MHz/T": -5.774, "Q_barn": -0.0256, "natural_abundance_percent": 0.038, "tests_on_radicals": {"with s-like spin": {"all_electron_a_in_HSE06_MHz": -275, "VASP's_error_percent": {"HSE06": 3, "r²SCAN": 15, "PBEsol": 6}}, "with pure p spin": {"all_electron_a_in_HSE06_MHz": -58.8, "VASP's_error_percent": {"HSE06": 5, "r²SCAN": 69, "PBEsol": 19}}, "VASP's_error_in_b_in_HSE06_percent": 2}}, "¹⁷⁷Hf": {"I": "7/2", "γ/2π_MHz/T": 1.728, "Q_barn": 3.37, "natural_abundance_percent": 18.6, "tests_on_radicals": {"with pure d spin": "none", "with s-like spin": {"all_electron_a_in_HSE06_MHz": 511, "VASP's_error_percent": {"HSE06": 10, "r²SCAN": 10, "PBEsol": 12}}, "VASP's_error_in_b_in_HSE06_percent": -7}}, "¹¹⁵In": {"I": "9/2", "γ/2π_MHz/T": 9.386, "Q_barn": 0.77, "natural_abundance_percent": 95.71, "tests_on_radicals": {"with s-like spin": {"all_electron_a_in_HSE06_MHz": 3007, "VASP's_error_percent": {"HSE06": -3, "r²SCAN": 0, "PBEsol": 1}}, "with pure p spin": {"all_electron_a_in_HSE06_MHz": -489, "VASP's_error_percent": {"HSE06": -3, "r²SCAN": 2, "PBEsol": -2}}, "VASP's_error_in_b_in_HSE06_percent": 0}}, "⁶⁷Zn": {"I": "5/2", "γ/2π_MHz/T": 2.669, "Q_barn": 0.122, "natural_abundance_percent": 4.1, "tests_on_radicals": {"with s-like spin": {"all_electron_a_in_HSE06_MHz": 577, "VASP's_error_percent": {"HSE06": -2, "r²SCAN": -1, "PBEsol": 0}}, "VASP's_error_in_b_in_HSE06_percent": 3}}, "⁶⁹Ga": {"I": "3/2", "γ/2π_MHz/T": 10.248, "Q_barn": 0.171, "natural_abundance_percent": 60.108, "tests_on_radicals": {"with s-like spin": {"all_electron_a_in_HSE06_MHz": 1783, "VASP's_error_percent": {"HSE06": -1, "r²SCAN": -3, "PBEsol": 0}}, "with pure p spin": {"all_electron_a_in_HSE06_MHz": -310, "VASP's_error_percent": {"HSE06": 22, "r²SCAN": 31, "PBEsol": 5}}, "VASP's_error_in_b_in_HSE06_percent": -2}}}, "about_the_shells": "No symmetry was imposed on the runs. The approximate point group has those of the crystal's operations that keep the nearby atoms within 0.07 Å (0.2 Å in a flexible network, if its bonds match), and the main spins and their couplings within 15%, in HSE06 or on a mesh if one was run. Spins and tensors are averaged over it, since the supercell and its k-point often have less symmetry than the defect. Where they split like nuclei by more than that, the group found is too low. A shell is the nuclei of one element that lie about as far from the defect's middle and whose principal values match within about 5% of the largest, by symmetry or by chance. Its values are their mean, and its place, neighbours and axis are those of one of them. Only the defect's own atoms, those with the most spin and the most strongly coupled are given, and none that lies nearly as close to the defect's image in the next cell. The values are for one frozen structure, whose spin can be gathered on fewer atoms than ESR finds. A real centre that hops or tunnels between like distortions shows their average, and one on another of the host's sites may differ.", "approximate_point_group": "Cs", "shells": [{"nucleus": "¹⁷O", "count": 2, "role": "the defect's own and the one with the most spin in HSE06", "place_Å": "0.28 -1.00 -0.36", "neighbours": "1 O at 2.02 Å, 1 Zn at 2.07 Å, 1 Hf at 2.08 Å and 1 In at 2.08 Å", "spin_on_each_atom": {"HSE06": 0.488, "DD-PBE0": 0.488, "r²SCAN": 0.475, "PBEsol": 0.455}, "spin_in_its_sphere_in_HSE06": {"s": 0.011, "p": 0.429}, "isotropic_a_MHz": {"HSE06": -64.6, "DD-PBE0": -63.7, "r²SCAN": -89.0, "PBEsol": -46.9}, "core's_part_of_a_in_HSE06_MHz": 71.7, "axial_b_MHz": {"HSE06": -81.9, "DD-PBE0": -82.0, "r²SCAN": -79.8, "PBEsol": -73.8}, "principal_values_in_HSE06_MHz": [-228, 18.0, 16.7], "axis_of_b_in_HSE06": "-0.66 0.75 -0.06", "quadrupole_coupling_eQVzz/h_MHz": {"HSE06": -5.46, "DD-PBE0": -5.47, "r²SCAN": -5.09, "PBEsol": -4.61}, "η_in_HSE06": 0.33}, {"nucleus": "¹⁷⁷Hf", "count": 1, "role": "the defect's own", "place_Å": "1.01 0.58 0.77", "from_the_nearest_atom_with_the_most_spin_Å": 2.08, "neighbours": "7 O at 2.08 to 2.19 Å", "spin_on_each_atom": {"HSE06": -0.019, "DD-PBE0": -0.019, "r²SCAN": -0.018, "PBEsol": -0.014}, "spin_in_its_sphere_in_HSE06": {"s": -0.001, "p": -0.001, "d": -0.018}, "isotropic_a_MHz": {"HSE06": -28.8, "DD-PBE0": -28.8, "r²SCAN": -26.6, "PBEsol": -21.6}, "axial_b_MHz": {"HSE06": -0.94, "DD-PBE0": -0.94, "r²SCAN": -0.9, "PBEsol": -0.66}, "principal_values_in_HSE06_MHz": [-30.7, -28.2, -27.6], "axis_of_b_in_HSE06": "0.75 0.43 0.50"}, {"nucleus": "¹¹⁵In", "count": 2, "place_Å": "-2.32 0.70 0.99", "from_the_nearest_atom_with_the_most_spin_Å": 2.08, "neighbours": "6 O at 2.08 to 2.31 Å", "spin_on_each_atom": {"HSE06": -0.004, "DD-PBE0": -0.004, "r²SCAN": -0.004, "PBEsol": -0.003}, "spin_in_its_sphere_in_HSE06": {"s": -0.004, "p": -0.003, "d": 0.001}, "isotropic_a_MHz": {"HSE06": -94.0, "DD-PBE0": -92.3, "r²SCAN": -98.6, "PBEsol": -88.6}, "axial_b_MHz": {"HSE06": -1.3, "DD-PBE0": -1.28, "r²SCAN": -1.35, "PBEsol": -1.08}, "principal_values_in_HSE06_MHz": [-96.6, -93.2, -92.2], "axis_of_b_in_HSE06": "-0.58 0.47 0.66", "quadrupole_coupling_eQVzz/h_MHz": {"HSE06": 242, "DD-PBE0": 242, "r²SCAN": 231, "PBEsol": 233}, "η_in_HSE06": 0.59}, {"nucleus": "⁶⁷Zn", "count": 1, "place_Å": "-0.58 -0.34 -2.12", "from_the_nearest_atom_with_the_most_spin_Å": 2.07, "neighbours": "6 O at 2.02 to 2.26 Å", "spin_on_each_atom": {"HSE06": -0.005, "DD-PBE0": -0.005, "r²SCAN": -0.001, "PBEsol": 0.004}, "spin_in_its_sphere_in_HSE06": {"s": -0.006, "p": -0.005, "d": 0.006}, "isotropic_a_MHz": {"HSE06": -23.0, "DD-PBE0": -23.0, "r²SCAN": -20.7, "PBEsol": -15.8}, "axial_b_MHz": {"HSE06": 0.72, "DD-PBE0": 0.72, "r²SCAN": 0.8, "PBEsol": 0.79}, "principal_values_in_HSE06_MHz": [-24.3, -23.2, -21.6], "axis_of_b_in_HSE06": "-0.50 0.87 0.00", "quadrupole_coupling_eQVzz/h_MHz": {"HSE06": 12.2, "DD-PBE0": 12.3, "r²SCAN": 11.9, "PBEsol": 11.8}, "η_in_HSE06": 0.47}, {"nucleus": "¹⁷O", "count": 2, "place_Å": "1.17 -3.33 -0.01", "from_the_nearest_atom_with_the_most_spin_Å": 2.51, "neighbours": "1 Zn at 1.98 Å and 3 In at 2.09 to 2.21 Å", "spin_on_each_atom": {"HSE06": 0.028, "DD-PBE0": 0.028, "r²SCAN": 0.033, "PBEsol": 0.039}, "spin_in_its_sphere_in_HSE06": {"s": 0.002, "p": 0.024}, "isotropic_a_MHz": {"HSE06": -13.8, "DD-PBE0": -13.8, "r²SCAN": -16.3, "PBEsol": -15.0}, "core's_part_of_a_in_HSE06_MHz": 3.88, "axial_b_MHz": {"HSE06": -5.04, "DD-PBE0": -5.01, "r²SCAN": -5.85, "PBEsol": -6.39}, "principal_values_in_HSE06_MHz": [-23.9, -8.88, -8.64], "axis_of_b_in_HSE06": "-0.32 0.94 -0.13", "quadrupole_coupling_eQVzz/h_MHz": {"HSE06": 1.36, "DD-PBE0": 1.36, "r²SCAN": 1.3, "PBEsol": 1.33}, "η_in_HSE06": 0.89}, {"nucleus": "¹¹⁵In", "count": 2, "place_Å": "-3.93 3.53 0.99", "from_the_nearest_atom_with_the_most_spin_Å": 4.45, "neighbours": "6 O at 2.09 to 2.25 Å", "spin_on_each_atom": {"HSE06": 0.002, "DD-PBE0": 0.002, "r²SCAN": 0.002, "PBEsol": 0.003}, "spin_in_its_sphere_in_HSE06": {"p": 0.001, "d": 0.001}, "isotropic_a_MHz": {"HSE06": 11.8, "DD-PBE0": 12.1, "r²SCAN": 20.3, "PBEsol": 31.7}, "axial_b_MHz": {"HSE06": 1.7, "DD-PBE0": 1.7, "r²SCAN": 2.11, "PBEsol": 2.63}, "principal_values_in_HSE06_MHz": [15.2, 10.2, 10.0], "axis_of_b_in_HSE06": "0.74 -0.31 -0.60", "quadrupole_coupling_eQVzz/h_MHz": {"HSE06": 229, "DD-PBE0": 228, "r²SCAN": 218, "PBEsol": 220}, "η_in_HSE06": 0.73}, {"nucleus": "¹¹⁵In", "count": 2, "place_Å": "2.73 -2.24 0.96", "from_the_nearest_atom_with_the_most_spin_Å": 3.04, "neighbours": "6 O at 2.13 to 2.28 Å", "spin_on_each_atom": {"HSE06": -0.001, "DD-PBE0": -0.001, "r²SCAN": -0.001, "PBEsol": 0.0}, "spin_in_its_sphere_in_HSE06": {"p": -0.001}, "isotropic_a_MHz": {"HSE06": -11.4, "DD-PBE0": -11.3, "r²SCAN": -12.1, "PBEsol": -11.6}, "axial_b_MHz": {"HSE06": -0.22, "DD-PBE0": -0.22, "r²SCAN": -0.25, "PBEsol": -0.22}, "principal_values_in_HSE06_MHz": [-11.9, -11.3, -11.1], "axis_of_b_in_HSE06": "0.62 0.49 0.62", "quadrupole_coupling_eQVzz/h_MHz": {"HSE06": -194, "DD-PBE0": -194, "r²SCAN": -184, "PBEsol": -183}, "η_in_HSE06": 0.84}, {"nucleus": "⁶⁹Ga", "count": 2, "place_Å": "-0.56 1.57 4.02", "from_the_nearest_atom_with_the_most_spin_Å": 4.45, "neighbours": "5 O at 1.87 to 2.16 Å", "spin_on_each_atom": {"HSE06": 0.0, "DD-PBE0": 0.0, "r²SCAN": 0.0, "PBEsol": 0.0}, "isotropic_a_MHz": {"HSE06": -1.98, "DD-PBE0": -1.9, "r²SCAN": -1.76, "PBEsol": -0.73}, "axial_b_MHz": {"HSE06": 0.2, "DD-PBE0": 0.2, "r²SCAN": 0.23, "PBEsol": 0.27}, "principal_values_in_HSE06_MHz": [-2.23, -2.13, -1.57], "axis_of_b_in_HSE06": "0.09 0.26 0.96", "quadrupole_coupling_eQVzz/h_MHz": {"HSE06": 10.9, "DD-PBE0": 10.9, "r²SCAN": 10.2, "PBEsol": 9.24}, "η_in_HSE06": 0.14}], "agreement_between_methods": {"about": "Each is against HSE06. The overlap is 1 − Σ|s − s′|/Σ(|s| + |s′|) over all atoms, and is 1 where their spins are the same. The counts and the mean are over the shells above that have a principal value of 5 MHz or more in HSE06, and the mean is of the changes' sizes, in the principal value whose axis lies nearest to that of HSE06's largest. DD-PBE0 has nearly HSE06's share of exact exchange in this host, so their agreement is little test.", "DD-PBE0": {"overlap_of_the_atoms'_spins": 1.0, "shells_with_the_same_sign_of_a": "7 of 7", "same_strongest_shell": true, "mean_change_in_the_largest_principal_value_percent": 1}, "r²SCAN": {"overlap_of_the_atoms'_spins": 0.98, "shells_with_the_same_sign_of_a": "7 of 7", "same_strongest_shell": true, "mean_change_in_the_largest_principal_value_percent": 16}, "PBEsol": {"overlap_of_the_atoms'_spins": 0.94, "shells_with_the_same_sign_of_a": "7 of 7", "same_strongest_shell": true, "mean_change_in_the_largest_principal_value_percent": 33}}, "host_crystal": {"space_group": "P2/m", "primitive_cell_Å": ["6.6346 0.0248 0.0275", "-1.6479 2.8543 0.0000", "1.6985 0.9806 8.6074"], "supercell_matrix": [[-2, -3, 1], [0, 3, -1], [-1, -3, -1]], "nearest_image_Å": 13.2}, "run_times": ["a rough start in PBEsol or PBEsol+U, an HSE06 relaxation, and the couplings in HSE06 and then in the three other methods, in VASP (169 atoms): 7,506 s on 32 vCPUs (Intel Xeon)."]}